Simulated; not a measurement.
{"formula": "ZrTi2NiPd3As4", "space_group": "Pm", "property": "Bader charges", "method": {"name": "r²SCAN, with Bader's analysis of the density", "program": "our DFT code", "known_error": "In our tests on over 100 crystals, our DFT code's and VASP's mean charges of an element differed by 0.01 e in the median, and by about 0.3 e at most, in perchlorates, where our DFT code's match a calculation with all the electrons."}, "notes": ["Sites are numbered by element in the order of the structure's list, and are given only where an element's atoms differ by 0.05 e or more.", "A Bader charge is not an oxidation state: in a salt it's usually smaller, and in an alloy it also counts how the atoms share the space.", "Our own script averages the atoms' charges, and gives any maximum of the density on a bond between two like atoms of a non-metal or metalloid to those atoms.", "Electrons between the atoms, as in an electride, count as an atom's unless the density has a maximum there."], "caution": "The crystal's structure or ground state is in some doubt; see the notes after the results.", "structure": {"cell": {"a": 6.42, "b": 3.831, "c": 7.442, "beta": 90.19}, "sites": [["Zr", "1a", 0, 0, 0], ["Ti", "1b", 0.0774, 0.5, 0.6185], ["Ti", "1b", 0.5654, 0.5, 0.488], ["Ni", "1b", 0.168, 0.5, 0.2557], ["Pd", "1a", 0.3782, 0, 0.7374], ["Pd", "1a", 0.9122, 0, 0.3707], ["Pd", "1b", 0.6726, 0.5, 0.872], ["As", "1a", 0.3079, 0, 0.4018], ["As", "1a", 0.7896, 0, 0.6781], ["As", "1b", 0.2837, 0.5, 0.9441], ["As", "1b", 0.7594, 0.5, 0.1949]], "relaxed_in": "r²SCAN", "starting_structure": "a calculated one from the Open Quantum Materials Database"}, "values": {"mean_charges_e": {"Zr": 1.7, "Ti": 1.46, "Ni": -0.1, "Pd": -0.5, "As": -0.75}, "charges_of_unlike_sites_e": {"Pd1": -0.55, "Pd2": -0.58, "Pd3": -0.39, "As1": -0.73, "As2": -0.92, "As3": -0.78, "As4": -0.58}, "mean_basin_volumes_Å3": {"Zr": 13.5, "Ti": 10.7, "Ni": 13.0, "Pd": 17.8, "As": 20.5}}, "ground_state": {"method": "r²SCAN", "program": "our DFT code", "energy_above_hull_meV_per_atom": 27, "magnetic_order": "none"}, "notes_on_the_results": {"notes": ["The remaining notes are on the crystal's structure and ground state.", "The ground state's bands, in r²SCAN, touch or overlap only slightly, and that functional can close a real gap."]}, "run_times": {"this_property": ["Our DFT code, r²SCAN single point with Bader charges (11 atoms, 480 k-points): 22 s on 16 vCPUs (AMD EPYC)."]}}